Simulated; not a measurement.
{"formula": "ZnWO4", "space_group": "P2/c", "property": "the cohesive energy", "method": {"name": "diffusion Monte Carlo on cohesion, starting from the crystal as relaxed in r²SCAN", "program": "QMCPACK 4.4.0; Quantum ESPRESSO 7.5", "as_run": ["QMCPACK calculated the energy by diffusion Monte Carlo, with the nodes of LDA's orbitals, for the structure that r²SCAN relaxed, and moved no atom."], "by_quantity": ["cohesive energy: diffusion Monte Carlo"], "in_general": "Fixed-node diffusion Monte Carlo on LDA's orbitals with ccECP pseudopotentials, extrapolated from two supercells and two time steps, without vibrations or spin–orbit coupling. In our tests this set-up missed twelve simple crystals' measurements without zero-point energy (Goldzak et al., 2022) by 0.05 eV per atom on average and 0.12 at most. r²SCAN's average was 0.06. This set-up missed some compounds of Ti or later groups' metals by up to 0.8. Quantum ESPRESSO gives the crystal's orbitals and size corrections, and QMCPACK its energy. The free atoms are QMCPACK's on PySCF's orbitals, or PySCF's alone for H, Li, Be, Na and Mg. Our own scripts extrapolate the energies.", "caveats": ["In our tests, compounds of Nb, Mo, Rh, Pd, W and Pt were bound too weakly, by up to 1.5 eV for each such atom, so the cohesive energy of ZnWO₄ may be up to 0.25 eV per atom too low, beyond its error.", "Spin–orbit coupling, which is left out, lowers the free atoms by about 0.06 eV per atom, by measured or calculated levels, so the cohesive energy of ZnWO₄ is too high by up to about that much, here and in a functional alike.", "The error is that of the walks' statistics and of the extrapolation from two supercells to an endless crystal, with an allowance for the fixed nodes and the pseudopotentials. That allowance, 0.06 eV per atom, mostly cancels between two forms of one formula. But a run scatters by about 0.02, or about its statistical error where that is larger, and such scatter doesn't cancel."]}, "notes": ["QMCPACK calculated the energy by diffusion Monte Carlo, with the nodes of LDA's orbitals, for the structure that r²SCAN relaxed, and moved no atom.", "The error is that of the walks' statistics and of the extrapolation from two supercells to an endless crystal, with an allowance for the fixed nodes and the pseudopotentials. That allowance, 0.06 eV per atom, mostly cancels between two forms of one formula. But a run scatters by about 0.02, or about its statistical error where that is larger, and such scatter doesn't cancel. The statistical error is a chosen aim, which longer walks would lower."], "caution": "Some of these results are doubtful; see the notes after them.", "structure": {"cell": {"a": 4.675, "b": 5.725, "c": 4.912, "beta": 90.57}, "sites": [["Zn", "2e", 0, 0.1797, 0.25], ["W", "2f", 0.5, 0.683, 0.25], ["O", "4g", 0.2438, 0.124, 0.5969], ["O", "4g", 0.2832, 0.394, 0.0635]], "relaxed_in": "r²SCAN", "starting_structure": "a measured one from the Crystallography Open Database"}, "values": {"cohesive_energy_by_diffusion_Monte_Carlo_in_eV_per_atom": 5.49, "correction_by_diffusion_Monte_Carlo_to_the_cohesive_energy_in_eV_per_atom": null}, "notes_on_the_results": {"notes": ["Cohesive energy by diffusion Monte Carlo: 5.49 ± 0.12 eV per atom, from free atoms with the same pseudopotentials, without zero-point motion.", "r²SCAN itself gives 5.61 eV per atom. The difference, −0.12, doesn't count as a correction, since this set-up may have a larger error for such a compound.", "The walks were in supercells of 12 and 36 atoms at a time step of 0.025 Ha⁻¹, and in the smaller at 0.05 too. Their cohesive energies were first corrected in LDA, by +0.065 and +0.011 eV per atom for their k-points, and by −0.736 and −0.245 for their size, after Kwee, Zhang and Krakauer (2008). The extrapolation to an endless crystal then changes the larger's by +0.084, and that to no time step by −0.139. The walks' statistics alone give an error of 0.040. In our tests, compounds of Nb, Mo, Rh, Pd, W and Pt were bound too weakly, by up to 1.5 eV for each such atom, so the cohesive energy of ZnWO₄ may be up to 0.25 eV per atom too low, beyond its error. Spin–orbit coupling, which is left out, lowers the free atoms by about 0.06 eV per atom, by measured or calculated levels, so the cohesive energy of ZnWO₄ is too high by up to about that much, here and in a functional alike."], "on_the_method": {"uncertainty_of_the_calculation": {"cohesive energy": "0.12 eV per atom"}}}, "run_times": {"this_calculation": ["Quantum ESPRESSO, LDA ground states without and with the KZK finite-size correction (12 atoms, 4×4×4 k-mesh, 430 Ry cutoff): 26 min on 16 vCPUs (AMD EPYC)."]}}